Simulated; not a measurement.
{"formula": "Ge3SiTe4", "space_group": "Pmn2_1", "property": "refractive index and optical absorption", "method": {"name": "r²SCAN+rVV10 by independent particles, moved to HSE06's gap, without excitons, local fields, phonons or spin–orbit coupling", "program": "dft", "known_error": "In our tests on 54 crystals with direct gaps over 1.2 eV, it missed the refractive index measured below the gap by 3% on average, while Abbe numbers were about a quarter too high, and absorption near the edge was often only half the measured."}, "notes": ["Coordinates of k are in the reciprocal axes of the conventional cell.", "The remaining notes are on the crystal's structure and ground state.", "The ground state's two gaps alone don't show whether spin–orbit coupling has inverted the bands."], "caution": "Some of these results are doubtful; see the notes after them.", "structure": {"cell": {"a": 11.828, "b": 5.929, "c": 5.978}, "sites": [["Ge", "2a", 0, 0.233, 0], ["Ge", "4b", 0.25, 0.2628, 0.4998], ["Si", "2a", 0, 0.7764, 0.4968], ["Te", "2a", 0, 0.244, 0.5379], ["Te", "2a", 0, 0.7507, 0.0476], ["Te", "4b", 0.2465, 0.7504, 0.5385]], "relaxed_in": "r²SCAN+rVV10", "starting_structure": "a calculated one from the Alexandria database"}, "values": {"refractive_index_at_long_wavelengths": 7.21, "electronic_permittivity": 53.2, "refractive_index_at_589_nm": 4.05, "refractive_index_at_589_nm_by_polarisation": {"along a": 2.47, "along b": 3.22, "along c": 6.45}, "birefringence_at_long_wavelengths": 2.611, "birefringence_at_589_nm": 3.984, "abbe_number": null, "onset_of_direct_absorption_at_1_per_μm_eV": 0.56, "onset_above_band_gap_eV": 0.07, "onset_of_direct_absorption_at_10_per_μm_eV": 0.74, "direct_absorption_at_589_nm_per_μm": 130, "efficiency_of_an_ideal_solar_cell_0.5_μm_thick_by_direct_absorption_percent": 13.5}, "ground_state": {"method": "r²SCAN+rVV10", "program": "dft", "energy_above_hull_meV_per_atom": 110, "magnetic_order": "none"}, "notes_on_the_results": {"notes": ["Every transition is moved up by 0.24 eV, which makes the least direct gap 0.48 eV, as in HSE06. That is also its band gap.", "The transition across r²SCAN+rVV10's least direct gap, at a point near k = (0, 0.5, 0.45), is allowed: its Kane energy 2|p|²/m is 3.21 eV, as a mean over polarisations (9.6 along a, 0.00 along b and 0.00 along c). Another strong transition lies only 0.05 eV higher, and isn't counted.", "Some polarisation reaches 1 per μm at 0.51 eV, and at 0.87 eV all of them do, a spread of 0.37 eV. By axis, it is first reached at 0.51 eV along a, 0.55 eV along b and 0.87 eV along c.", "Up to 7 eV, the mean ε₂, smoothed, has peaks of 104 at 1.6 eV and 6.8 at 6.3 eV.", "Light of 589 nm lies above the direct gap, so the index there is the real part of a complex one, which we haven't tested and which can change fast with the wavelength. The mean index doesn't rise from 656 nm to 486, where it is 5.01 and 2.84, so it has no Abbe number.", "The mean indices, the absorption, its onsets and the efficiency are from n and k averaged over the three principal polarisations, whose permittivities are the eigenvalues of the complex tensor. The electronic permittivity is the mean of those eigenvalues in the static limit, and so needn't be the mean index squared. At 589 nm the three polarisations have indices of 2.47, 3.22 and 6.45, and coefficients 4πk/λ of 154, 152 and 70 per μm. Where the polarisations differ much, a real film or powder can be far from their mean, depending on its grains' size and orientation. For the first polarisation, ε₁ is negative, and a flat face would reflect 85% of the light, so the coefficient says how fast light dies away inside the crystal, and not how much of a beam is absorbed. Strong transitions at lower photon energies push at least one polarisation's ε₁ near or below zero there. Local fields and those transitions' lifetimes would move and weaken that resonance, so the values at this wavelength are only rough.", "Sunlight (AM1.5G) offers 66.8 mA/cm² above the band gap of 0.48 eV, of which a film 500 nm thick on a mirror, with no reflection at its front, absorbs 64.7. With only the radiative loss of a perfect absorber with that gap, a film's efficiency would be 13.5%. That is as uncertain as the absorption near the edge.", "The shift exceeds the gap that it corrects, so the strength of the absorption near the edge is uncertain. If p, d or f levels of Te form a band edge, spin–orbit coupling mixes them, which can shrink the spread between polarisations.", "Spin–orbit coupling, which is left out, narrows the band gap by 0.12 eV, but hardly changes the least direct one.", "The onsets share the error of HSE06's gap. In our tests on 27 semiconductors to which it gave under 1 eV, HSE06 missed the measured gap by 0.2 eV on average.", "The remaining notes are on the crystal's structure and ground state.", "In r²SCAN+rVV10, a gap as narrow as this crystal's is often half the real one, or less."]}, "run_times": {"this_property": ["HSE06 single point with band energies, 4 runs (16 atoms, 75 k-points): from 61 s to 3.0 min (both of those: bands at 11 k-points) on 32 vCPUs, summing to 6.8 min.", "r²SCAN+rVV10 single point with independent-particle optics, 2 runs (16 atoms, 72 k-points): 73 s (1 k-point for the optics, 21 empty bands) and 40 min (76 empty bands) on 4 vCPUs (AMD EPYC).", "Together these used 6.4 vCPU-hours."]}}